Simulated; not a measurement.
{"formula": "La7PtBr12", "space_group": "R-3", "property": "relaxed structure and formation energy", "method": {"name": "r²SCAN+rVV10", "program": "dft"}, "notes": ["A learned potential took the relaxation's first steps, and DFT finished it. No distortion of lower symmetry was looked for, except any that an order of spins or orbitals brings, so the crystal may be unstable against one.", "The values with spin–orbit coupling rest on a further run, with no atom moved. All the others leave it out.", "The hull is built from a list of measured and predicted phases of these elements, in the same method. Most of those were relaxed by a learned potential and then loosely by DFT, which in a few left the potential's cell as it was.", "In our tests the cohesive energies of 22 transition metals missed by 0.4 eV per atom on average, and a compound carries its elements' errors in proportion.", "The states at the Fermi level are averaged over about 0.1 eV.", "A label such as La1 counts that element's sites, in the structure's order.", "The formation energy is relative to double hcp La, fcc Pt and solid Br₂.", "Our list of phases has no other structure of this formula, so none was compared."], "structure": {"cell": {"a": 15.465, "c": 10.116}, "sites": [["La", "3a", 0, 0, 0], ["La", "18f", 0.0434, 0.1672, 0.3327], ["Pt", "3b", 0, 0, 0.5], ["Br", "18f", 0.0282, 0.5908, 0.1604], ["Br", "18f", 0.0497, 0.1897, 0.8505]], "relaxed_in": "r²SCAN+rVV10", "before_relaxation": {"source": "a calculated one from the Alexandria database", "space_group": "R-3", "cell": {"a": 15.717, "c": 10.556}, "sites": [["La", "3a", 0, 0, 0], ["La", "18f", 0.0392, 0.1656, 0.342], ["Pt", "3b", 0, 0, 0.5], ["Br", "18f", 0.0269, 0.5835, 0.1578], ["Br", "18f", 0.0438, 0.178, 0.8433]]}}, "values": {"formation_energy_eV_per_atom": -1.968, "energy_above_hull_meV_per_atom": 44, "cohesive_energy_eV_per_atom": 4.64, "band_gap_eV": 0.0, "states_at_fermi_level_per_eV_per_atom": 0.24, "unenhanced_sommerfeld_coefficient_mJ_per_K2_per_mol_of_atoms": 0.56, "density_g_per_cm3": 5.06, "volume_Å3_per_atom": 34.92, "magnetic_order": "none", "formation_energy_with_spin_orbit_eV_per_atom": -1.967, "band_gap_with_spin_orbit_eV": 0.0, "states_at_fermi_level_with_spin_orbit_per_eV_per_atom": 0.26, "dimensions_of_bonding": 3, "is_polar": false, "nearest_neighbours_Å": {"La–Pt": 2.88, "La–Br": 3.03}, "neighbours": {"La1": "6 Br at 3.04 Å [LaBr₆ octahedron, angles 83 to 97°]", "La2": "1 Pt at 2.88 Å and 5 Br at 3.03 to 3.11 Å", "Pt": "6 La at 2.88 Å [octahedron]", "Br1": "3 La (1 at 3.03, 1 at 3.06 and 1 at 3.11 Å)", "Br2": "3 La (1 at 3.04, 1 at 3.10 and 1 at 3.11 Å)"}, "lowest_mixture_of_other_formulas": [{"formula": "La2Br5", "space_group": "P2_1/m", "share_of_atoms": 0.583, "formation_energy_eV_per_atom": -2.213, "structure_is_from": "the Materials Project"}, {"formula": "La3PtBr3", "space_group": "I4_132", "share_of_atoms": 0.35, "formation_energy_eV_per_atom": -1.755, "structure_is_by_analogy": true}, {"formula": "LaBr", "space_group": "P6_3/mmc", "share_of_atoms": 0.067, "formation_energy_eV_per_atom": -1.605, "structure_is_by_analogy": true}], "energy_above_that_mixture_meV_per_atom": 44}, "notes_on_the_results": {"notes": ["Through its 6 Br, La1 shares edges with 6 La. Through its 5 Br, La2 shares edges with 2 La, and corners with 6 La (La–Br–La 81 to 176°). That count leaves out Pt.", "Weak moments appear on a coarse mesh of k-points, but not on the finest."], "on_the_method": {"known_error": "On compounds with a large volume per atom in our tests, it missed measured formation enthalpies by 0.06 eV per atom and volumes by 1.7% on average. Its competing phases and elements may have used any of our builds. Put on one zero, their energies agreed within 0.13 meV per atom in nine of ten, but about one magnetic run in fifty ended in another state."}}, "run_times": {"relaxation_and_ground_state": ["The learned potential PET-MAD, first guess at the structure, which DFT may not use (20 atoms): 19 s on 4 vCPUs (AMD EPYC).", "r²SCAN+rVV10 single point, 4 runs (20 atoms, 3×3×3 k-mesh, spin-polarised): from 7 s to 15 s (both of those: light settings) on 16 vCPUs, summing to 39 s.", "r²SCAN+rVV10 single point (20 atoms, 3×3×3 k-mesh, light settings): 16 s on 4 vCPUs (Intel Xeon).", "r²SCAN+rVV10 relaxation, 4 runs (20 atoms, spin-polarised): from 23 s (3×3×3 k-mesh, 8 steps) to 4.2 min (4×4×4 k-mesh, 10 steps) on 16 vCPUs, summing to 8.5 min.", "r²SCAN+rVV10 single point with band energies (20 atoms, 4×4×4 k-mesh, bands at 84 k-points): 50 s on 16 vCPUs (Intel Xeon).", "r²SCAN+rVV10 single point with density of states (20 atoms, 3×3×3 k-mesh, 6×6×6 k-mesh for the density of states): 11 s on 16 vCPUs (AMD EPYC).", "r²SCAN+rVV10+SOC single point with density of states (20 atoms, 3×3×3 k-mesh, 6×6×6 k-mesh for the density of states): 78 s on 16 vCPUs (Intel Xeon).", "Together these used 3.1 vCPU-hours."]}}